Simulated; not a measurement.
{"formula": "FePd8Ga2", "space_group": "C2/m", "property": "magnetic ground state among collinear orders", "method": {"name": "r²SCAN", "program": "dft", "known_error": "On metals of V to Ni other than oxides and halides in our tests, it told rightly whether a magnet has a net moment or is an antiferromagnet in 82 of 96, made strong magnets' net moments 14% too large on average, and gave moments to 13 of 22 that have no magnetic order. Its competing phases and elements may have used any of our builds. Put on one zero, their energies agreed within 0.13 meV per atom in nine of ten, but about one magnetic run in fifty ended in another state."}, "notes": ["The moments are spins alone, and a site's is that within a sphere whose radius is about 0.4 of its atom's shortest bond.", "A label such as Pd1 counts that element's sites, in the structure's order.", "Moments that are too large can reverse the polarisation's sign, as they do in iron.", "r²SCAN puts the magnetic metals Cr, Fe and Co too low in energy beside many of their compounds, so one that has been made can seem unstable, most of all where that element is among its competing phases.", "In our tests r²SCAN made most magnetic metals' net moments too large, a few by over half. A weak moment can be several times too large, and even a large one may not be real."], "caution": "Some of these results are doubtful; see the notes after them.", "structure": {"cell": {"a": 13.563, "b": 4.075, "c": 6.204, "beta": 110.19}, "sites": [["Fe", "2a", 0, 0, 0], ["Pd", "4i", 0.1037, 0, 0.4601], ["Pd", "4i", 0.1744, 0, 0.9298], ["Pd", "4i", 0.3443, 0, 0.7821], ["Pd", "4i", 0.4624, 0, 0.2625], ["Ga", "4i", 0.2874, 0, 0.3404]], "relaxed_in": "r²SCAN", "starting_structure": "a calculated one from the Alexandria database"}, "values": {"magnetic_order": "ferromagnetic", "kind_of_order_is_decided_in_this_method": false, "net_moment_μB_per_formula_unit": 3.92, "magnetisation_T": 0.28, "site_moments_μB": {"Fe": 3.51, "Pd1": 0.04, "Pd2": 0.1, "Pd3": 0.03, "Pd4": 0.12}, "spin_polarisation_at_fermi_level_percent": -30, "list_of_orders": [{"order": "parallel spins", "energy_meV_per_magnetic_atom": 0}, {"order": "spins opposed in none of the Fe–Fe pairs at 4.08 Å, none at 6.20 Å and all at 7.08 Å", "energy_meV_per_magnetic_atom": 0.6}, {"order": "spins opposed in none of the Fe–Fe pairs at 4.08 Å, all at 6.20 Å and all at 7.08 Å", "energy_meV_per_magnetic_atom": 3.2}, {"order": "spins opposed in none of the Fe–Fe pairs at 4.08 Å, all at 6.20 Å and none at 7.08 Å", "energy_meV_per_magnetic_atom": 7.7}, {"order": "spins opposed in all of the Fe–Fe pairs at 4.08 Å, none at 6.20 Å and half at 7.08 Å", "energy_meV_per_magnetic_atom": 75}]}, "ground_state": {"method": "r²SCAN", "program": "dft", "energy_above_hull_meV_per_atom": 48}, "notes_on_the_results": {"notes": ["By their coarse meshes of k-points, the list's energies can be several meV off.", "The polarisation is averaged over about 0.1 eV, and is negative since it favours the minority spin.", "The magnetic order is undecided, since the lowest states are too close to rank with confidence. One of them has opposed spins and no net moment, and the values are for another.", "This is the lowest state found from eight collinear starts. The list's distances and energies, per Fe, are from rougher runs with fewer k-points, on the structure relaxed from parallel spins. With the two compared states relaxed and with the full k-points, the best other state lies 0.5 meV per Fe higher. The list leaves out further states, from +30 up."]}}